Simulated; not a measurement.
{"material": "TiRe on 6H-SiC(0001)", "family": "contacts to silicon carbide", "design": {"semiconductor": "6H-SiC", "face": "(0001)", "contact": "TiRe"}, "name": "TiRe on 6H-SiC(0001)", "semiconductor": "6H-SiC", "semiconductor_face": "(0001)", "contact": "TiRe", "contact_structure": "relaxed from COD 1523516", "contact_space_group": "Pm-3m", "spin": "none, so any magnetic order is left out", "terminating_element": null, "segregated_element": null, "method": "Periodic cells of alternating semiconductor and contact, each with two interfaces and its own orientation of the contact, which takes the strain. The learned potential PET-MAD chose each cell's endings and arrangement. Our DFT code then relaxed all but the semiconductor's middle in r²SCAN (PAW, 480 eV). A barrier joins r²SCAN's Fermi level to the bulk's HSE06 band edges through the electrostatic potential in that middle, with spin–orbit coupling in the valence edge. It is the named face's, and the interface energy is the mean of that face's and the opposite one's. The interface energy is against the bulk semiconductor and the strained contact, whose strain energy is the learned potential's, at the chemical potentials given, which are in the middle of any range that is left free, and against the pure element for any added atoms. That with no reservoir has each cell at the potentials that favour it least, of those that the two crystals allow. A relaxation has settled once its forces are under 0.12 eV/Å and the next step promises under 0.03 eV, or once they are under 0.35 eV/Å and two steps have gained under 0.03 eV.", "check_against_measurements": {"summary": "This method failed its comparison with measurements on such contacts. Against 8 published barriers of cleanly laid or reacted contacts on bare 6H-SiC, it was 0.39 eV off (root mean square), and 0.18 eV too high on average. Seven more, on oxygen-covered 3C-SiC, were 0.71 eV too low. Over all 15, the difference between two contacts was 0.51 eV off, which is worse than the 0.41 eV of predicting none, and had the right sign in only 12 of 23 pairs that differ by 0.2 eV or more. Most compounds, and interface energies, are unchecked. The calculated gaps are 0.11 to 0.14 eV under the measured ones in Hara's thesis (Kyoto University). So these values are this method's, and aren't known to be a real contact's.", "properties": {}}, "notes": ["with one cell, the barrier is that of the arrangement found, and another search could give a different one", "on this polar face the barrier is rough, as the potential's slope in the semiconductor's middle is followed in a straight line to the face", "every interface is clean and at 0 K; the search lets the outer 3 to 4 Å of each crystal mix, which for a reactive metal can take up most or all of the contact, as that may be only 11 Å thick", "the search is short and can miss the lowest arrangement, and the barriers have no image lowering or band bending", "the k-mesh is shifted to leave out the zone's centre, so states at a band's very edge aren't sampled; a negative barrier means that the Fermi level lies in the band, and its size is rough", "VASP supplied the band edges' small steps from the k-mesh to the true extrema, and the spin–orbit shift", "the search could add or remove outer atoms, so the element that meets the contact needn't be the one that usually ends this face"], "electron_barrier_eV": 0.3, "hole_barrier_eV": 2.61, "hse06_band_gap_eV": 2.91, "interface_energy_J_per_m2": 1.99, "interface_energy_with_no_reservoir_J_per_m2": 2.36, "values_are": "means over the cells", "cells_without_a_result": 0, "barrier_standard_error_eV": 0.27, "barrier_standard_error_is": "from the 0.27 eV by which such a contact's cells usually scatter", "chemical_potentials_against_the_elements_eV": {"Si": -0.36, "C": -0.36, "Ti": -0.44, "Re": -0.44}, "cells": [{"contact_face": "(111)", "contact_strains_percent": [5.1, 5.1], "area_angstrom2": 73.8, "formula": "C72Re28Si78Ti31", "electron_barrier_eV": 0.3, "hole_barrier_eV": 2.61, "interface_energy_J_per_m2": 1.99, "rough_electron_barrier_at_the_opposite_face_eV": 2.57, "depth_of_the_deepest_atom_whose_bonding_differs_from_the_bulks_angstrom": 5.2, "k_mesh": [4, 4, 1], "largest_force_eV_per_angstrom": 0.085, "relaxation_settled": true, "thickest_mixed_layer_angstrom": 0.0, "contact_atoms": 59, "contact_atoms_over_3.6_angstrom_from_the_semiconductors": 38, "structure_from_the_learned_potential": {"lattice_angstrom": [[9.23, 0.0, 0.0], [-4.615, 7.993, 0.0], [2.299, -2.231, 34.453]], "species": ["Re", "Re", "Re", "Re", "Ti", "Ti", "Ti", "Ti", "Re", "Re", "Re", "Re", "Ti", "Ti", "Ti", "Si", "Si", "Si", "Si", "Si", "Si", "Si", "C", "C", "C", "C", "C", "C", "C", "C", "C", "Si", "Si", "Si", "Si", "Si", "Si", "Si", "Si", "C", "C", "C", "C", "C", "C", "C", "C", "C", "Si", "Si", "Si", "Si", "Si", "Si", "Si", "Si", "Si", "C", "C", "C", "C", "C", "C", "C", "C", "C", "Si", "Si", "Si", "Si", "Si", "Si", "Si", "Si", "Si", "C", "C", "C", "C", "C", "C", "C", "C", "C", "Si", "Si", "Si", "Si", "Si", "Si", "Si", "Si", "Si", "C", "C", "C", "C", "C", "C", "C", "C", "C", "Si", "Si", "Si", "Si", "Si", "Si", "Si", "Si", "Si", "C", "C", "C", "C", "C", "C", "C", "C", "C", "Si", "Si", "Si", "Si", "Si", "Si", "Si", "Si", "Si", "C", "C", "C", "C", "C", "C", "C", "C", "C", "Si", "Si", "Si", "Si", "Si", "Si", "Si", "Si", "Si", "Si", "C", "C", "C", "C", "C", "C", "C", "C", "C", "Si", "Si", "Si", "Si", "Si", "Si", "Si", "Si", "Ti", "Ti", "Ti", "Ti", "Re", "Re", "Re", "Re", "Ti", "Ti", "Ti", "Ti", "Re", "Re", "Re", "Re", "Ti", "Ti", "Ti", "Ti", "Re", "Re", "Re", "Re", "Ti", "Ti", "Ti", "Ti", "Re", "Re", "Re", "Re", "Ti", "Ti", "Ti", "Ti", "Re", "Re", "Re", "Re", "Ti", "Ti", "Ti", "Ti"], "cartesian_positions_angstrom": [[6.144, 0.001, -12.784], [1.538, 0.027, -12.871], [3.816, 3.98, -12.88], [-0.747, 3.984, -12.872], [3.914, 6.619, -12.146], [6.15, 2.747, -12.146], [-0.84, 6.621, -12.149], [1.538, 2.665, -11.983], [8.269, 1.222, -11.24], [4.034, 1.223, -11.248], [1.538, 5.542, -11.247], [-3.078, 5.327, -11.282], [4.103, 4.147, -10.247], [-1.032, 4.147, -10.242], [-3.079, 7.688, -10.243], [2.839, 7.236, -9.861], [6.152, 1.506, -9.86], [0.23, 7.236, -9.861], [0.323, 1.961, -9.47], [2.753, 1.961, -9.473], [1.537, 4.067, -9.47], [-3.078, 5.328, -8.485], [-1.47, 4.4, -8.093], [-3.079, 7.185, -8.093], [4.543, 4.4, -8.096], [0.003, 7.108, -7.937], [3.068, 7.107, -7.936], [6.15, 1.77, -7.937], [3.058, 1.785, -7.684], [0.016, 1.785, -7.682], [1.537, 4.421, -7.681], [-1.567, 2.707, -7.284], [-1.566, 7.948, -7.282], [-0.053, 5.329, -7.283], [4.638, 2.708, -7.283], [-4.593, 7.947, -7.282], [3.126, 5.328, -7.282], [6.151, -0.0, -7.264], [1.537, 2.664, -7.04], [0.002, -0.016, -5.365], [7.679, 2.677, -5.366], [6.152, 5.329, -5.226], [-1.544, 7.977, -5.366], [1.537, 2.665, -5.219], [-0.017, 5.333, -5.366], [1.537, 7.994, -5.361], [4.625, 2.677, -5.366], [3.091, 5.333, -5.366], [3.085, 7.1, -4.736], [6.152, 1.788, -4.737], [4.653, 4.463, -4.753], [-3.078, 7.061, -4.754], [-0.022, 1.764, -4.721], [-1.578, 4.464, -4.754], [-0.01, 7.1, -4.736], [3.096, 1.764, -4.722], [1.537, 4.465, -4.722], [3.077, 7.105, -2.831], [6.153, 1.776, -2.831], [4.615, 4.441, -2.831], [-3.077, 7.105, -2.831], [0.0, 1.776, -2.831], [-1.538, 4.441, -2.831], [0.0, 7.105, -2.831], [3.077, 1.776, -2.831], [1.538, 4.441, -2.831], [1.538, 6.217, -2.204], [4.615, 0.888, -2.204], [3.077, 3.553, -2.204], [4.615, 6.217, -2.204], [7.692, 0.888, -2.204], [6.153, 3.553, -2.204], [-1.538, 6.217, -2.204], [1.538, 0.888, -2.204], [0.0, 3.553, -2.204], [1.538, 6.217, -0.317], [4.615, 0.888, -0.317], [3.077, 3.553, -0.317], [4.615, 6.217, -0.317], [7.692, 0.888, -0.317], [6.153, 3.553, -0.317], [-1.538, 6.217, -0.317], [1.538, 0.888, -0.317], [0.0, 3.553, -0.317], [0.0, 0.0, 0.314], [7.692, 2.664, 0.314], [6.153, 5.329, 0.314], [-1.538, 7.993, 0.314], [1.538, 2.664, 0.314], [0.0, 5.329, 0.314], [1.538, 7.993, 0.314], [4.615, 2.664, 0.314], [3.077, 5.329, 0.314], [0.0, 0.0, 2.206], [7.692, 2.664, 2.206], [6.153, 5.329, 2.206], [-1.538, 7.993, 2.206], [1.538, 2.664, 2.206], [0.0, 5.329, 2.206], [1.538, 7.993, 2.206], [4.615, 2.664, 2.206], [3.077, 5.329, 2.206], [1.538, 6.217, 2.831], [4.615, 0.888, 2.831], [3.077, 3.553, 2.831], [4.615, 6.217, 2.831], [7.692, 0.888, 2.831], [6.153, 3.553, 2.831], [-1.538, 6.217, 2.831], [1.538, 0.888, 2.831], [0.0, 3.553, 2.831], [1.538, 6.219, 4.749], [4.613, 0.888, 4.705], [3.079, 3.552, 4.749], [4.627, 6.225, 4.738], [7.694, 0.888, 4.705], [6.153, 3.556, 4.705], [-1.55, 6.225, 4.737], [1.539, 0.875, 4.738], [-0.001, 3.553, 4.749], [3.093, 7.12, 5.338], [6.153, 1.777, 5.3], [4.636, 4.448, 5.34], [-3.076, 7.106, 5.416], [-0.004, 1.756, 5.339], [-1.559, 4.449, 5.339], [-0.016, 7.121, 5.339], [3.081, 1.755, 5.341], [1.539, 4.441, 5.354], [6.154, 1.778, 7.155], [-0.017, 1.742, 7.229], [3.098, 7.139, 7.228], [-0.022, 7.139, 7.229], [4.654, 4.445, 7.23], [3.094, 1.741, 7.232], [-1.577, 4.445, 7.229], [1.537, 4.442, 7.333], [-3.078, 7.106, 7.389], [3.174, 5.388, 7.784], [-0.099, 5.388, 7.784], [1.538, 2.552, 7.784], [6.153, 0.025, 7.802], [7.672, 2.654, 7.802], [4.635, 2.654, 7.803], [9.213, 0.01, 8.01], [6.154, 5.312, 8.011], [-1.523, 8.002, 8.011], [1.539, 4.443, 9.439], [6.152, 0.037, 9.637], [7.661, 2.648, 9.638], [4.646, 2.648, 9.64], [3.089, 5.339, 9.676], [-0.014, 5.339, 9.68], [1.537, 2.651, 9.68], [9.177, 0.028, 9.982], [3.125, 0.03, 9.983], [6.151, 5.273, 9.983], [6.154, 1.776, 10.408], [0.199, 7.036, 10.461], [2.873, 7.033, 10.461], [-1.376, 4.305, 10.46], [3.114, 1.987, 10.462], [-0.038, 1.985, 10.46], [4.448, 4.304, 10.462], [-3.077, 7.108, 10.669], [1.53, 4.444, 12.05], [6.151, 4.719, 12.276], [3.612, 0.312, 12.284], [8.694, 0.309, 12.278], [1.534, 7.139, 12.73], [3.866, 3.096, 12.732], [-0.805, 3.091, 12.73], [-3.08, 7.107, 13.137], [6.145, 1.776, 13.651], [1.533, 1.81, 13.799], [3.812, 5.755, 13.803], [-0.744, 5.756, 13.8], [1.531, 4.439, 14.506], [3.868, 0.457, 14.685], [6.146, 4.404, 14.669], [8.421, 0.457, 14.67], [-0.774, 3.106, 15.468], [-3.085, 7.101, 15.668], [3.834, 3.107, 15.477], [1.53, 7.096, 15.48], [1.533, 1.791, 16.345], [-0.759, 5.761, 16.344], [6.139, 1.769, 16.284], [3.816, 5.756, 16.344], [6.14, 4.414, 17.22], [8.431, 0.445, 17.22], [1.531, 4.435, 17.202], [3.854, 0.448, 17.243], [-0.778, 3.102, 18.045], [-3.086, 7.098, 18.13], [3.831, 3.102, 18.069], [1.527, 7.094, 18.07], [3.83, 5.761, 18.986], [6.133, 1.763, 18.928], [-0.774, 5.771, 18.948], [1.537, 1.769, 18.948], [6.142, 4.429, 19.78], [8.447, 0.435, 19.781], [1.526, 4.43, 19.77], [3.837, 0.435, 19.904], [1.53, 7.095, 20.634], [3.836, 3.101, 20.635], [-3.091, 7.094, 20.661], [-0.783, 3.098, 20.551]]}, "structure_relaxed_in_r2scan": {"lattice_angstrom": [[9.23, 0.0, 0.0], [-4.615, 7.993, 0.0], [2.336, -2.247, 34.429]], "species": ["Re", "Re", "Re", "Re", "Ti", "Ti", "Ti", "Ti", "Re", "Re", "Re", "Re", "Ti", "Ti", "Ti", "Si", "Si", "Si", "Si", "Si", "Si", "Si", "C", "C", "C", "C", "C", "C", "C", "C", "C", "Si", "Si", "Si", "Si", "Si", "Si", "Si", "Si", "C", "C", "C", "C", "C", "C", "C", "C", "C", "Si", "Si", "Si", "Si", "Si", "Si", "Si", "Si", "Si", "C", "C", "C", "C", "C", "C", "C", "C", "C", "Si", "Si", "Si", "Si", "Si", "Si", "Si", "Si", "Si", "C", "C", "C", "C", "C", "C", "C", "C", "C", "Si", "Si", "Si", "Si", "Si", "Si", "Si", "Si", "Si", "C", "C", "C", "C", "C", "C", "C", "C", "C", "Si", "Si", "Si", "Si", "Si", "Si", "Si", "Si", "Si", "C", "C", "C", "C", "C", "C", "C", "C", "C", "Si", "Si", "Si", "Si", "Si", "Si", "Si", "Si", "Si", "C", "C", "C", "C", "C", "C", "C", "C", "C", "Si", "Si", "Si", "Si", "Si", "Si", "Si", "Si", "Si", "Si", "C", "C", "C", "C", "C", "C", "C", "C", "C", "Si", "Si", "Si", "Si", "Si", "Si", "Si", "Si", "Ti", "Ti", "Ti", "Ti", "Re", "Re", "Re", "Re", "Ti", "Ti", "Ti", "Ti", "Re", "Re", "Re", "Re", "Ti", "Ti", "Ti", "Ti", "Re", "Re", "Re", "Re", "Ti", "Ti", "Ti", "Ti", "Re", "Re", "Re", "Re", "Ti", "Ti", "Ti", "Ti", "Re", "Re", "Re", "Re", "Ti", "Ti", "Ti", "Ti"], "cartesian_positions_angstrom": [[6.173, -0.025, -12.489], [1.541, 0.029, -12.875], [3.819, 3.981, -12.878], [-0.742, 3.986, -12.862], [3.998, 6.571, -12.154], [6.144, 2.824, -12.146], [-0.921, 6.582, -12.148], [1.545, 2.667, -11.983], [8.235, 1.22, -11.264], [4.071, 1.202, -11.256], [1.518, 5.583, -11.277], [-3.08, 5.33, -11.241], [4.111, 4.173, -10.232], [-1.048, 4.158, -10.23], [-3.096, 7.678, -10.231], [2.95, 7.179, -9.864], [6.153, 1.625, -9.857], [0.126, 7.182, -9.859], [0.3, 1.967, -9.479], [2.772, 1.956, -9.485], [1.528, 4.09, -9.482], [-3.077, 5.33, -8.423], [-1.469, 4.4, -8.078], [-3.079, 7.187, -8.082], [4.544, 4.402, -8.081], [0.005, 7.108, -7.942], [3.069, 7.109, -7.943], [6.153, 1.77, -7.941], [3.051, 1.792, -7.69], [0.024, 1.791, -7.686], [1.538, 4.414, -7.688], [-1.559, 2.706, -7.277], [-1.566, 7.957, -7.281], [-0.047, 5.326, -7.278], [4.634, 2.706, -7.28], [-4.591, 7.956, -7.28], [3.121, 5.327, -7.279], [6.152, 0.0, -7.266], [1.538, 2.665, -7.035], [0.002, -0.014, -5.364], [7.679, 2.676, -5.362], [6.152, 5.329, -5.217], [-1.543, 7.979, -5.364], [1.538, 2.665, -5.218], [-0.016, 5.334, -5.363], [1.537, 7.994, -5.364], [4.625, 2.676, -5.364], [3.09, 5.334, -5.364], [3.085, 7.1, -4.736], [6.152, 1.788, -4.736], [4.634, 4.453, -4.745], [-3.078, 7.082, -4.746], [-0.019, 1.767, -4.719], [-1.559, 4.453, -4.744], [-0.01, 7.1, -4.736], [3.094, 1.766, -4.72], [1.537, 4.462, -4.719], [3.077, 7.105, -2.831], [6.153, 1.776, -2.831], [4.615, 4.441, -2.831], [-3.077, 7.105, -2.831], [0.0, 1.776, -2.831], [-1.538, 4.441, -2.831], [0.0, 7.105, -2.831], [3.077, 1.776, -2.831], [1.538, 4.441, -2.831], [1.538, 6.217, -2.204], [4.615, 0.888, -2.204], [3.077, 3.553, -2.204], [4.615, 6.217, -2.204], [7.692, 0.888, -2.204], [6.153, 3.553, -2.204], [-1.538, 6.217, -2.204], [1.538, 0.888, -2.204], [0.0, 3.553, -2.204], [1.538, 6.217, -0.317], [4.615, 0.888, -0.317], [3.077, 3.553, -0.317], [4.615, 6.217, -0.317], [7.692, 0.888, -0.317], [6.153, 3.553, -0.317], [-1.538, 6.217, -0.317], [1.538, 0.888, -0.317], [0.0, 3.553, -0.317], [0.0, 0.0, 0.314], [7.692, 2.664, 0.314], [6.153, 5.329, 0.314], [-1.538, 7.993, 0.314], [1.538, 2.664, 0.314], [0.0, 5.329, 0.314], [1.538, 7.993, 0.314], [4.615, 2.664, 0.314], [3.077, 5.329, 0.314], [0.0, 0.0, 2.206], [7.692, 2.664, 2.206], [6.153, 5.329, 2.206], [-1.538, 7.993, 2.206], [1.538, 2.664, 2.206], [0.0, 5.329, 2.206], [1.538, 7.993, 2.206], [4.615, 2.664, 2.206], [3.077, 5.329, 2.206], [1.538, 6.217, 2.831], [4.615, 0.888, 2.831], [3.077, 3.553, 2.831], [4.615, 6.217, 2.831], [7.692, 0.888, 2.831], [6.153, 3.553, 2.831], [-1.538, 6.217, 2.831], [1.538, 0.888, 2.831], [0.0, 3.553, 2.831], [1.537, 6.22, 4.749], [4.612, 0.888, 4.707], [3.077, 3.552, 4.749], [4.624, 6.223, 4.736], [7.691, 0.888, 4.707], [6.151, 3.555, 4.707], [-1.55, 6.223, 4.736], [1.537, 0.877, 4.736], [-0.003, 3.552, 4.749], [3.091, 7.119, 5.342], [6.151, 1.777, 5.307], [4.633, 4.449, 5.343], [-3.079, 7.106, 5.412], [-0.006, 1.756, 5.341], [-1.56, 4.449, 5.342], [-0.018, 7.119, 5.342], [3.078, 1.756, 5.342], [1.536, 4.441, 5.35], [6.15, 1.777, 7.16], [-0.017, 1.745, 7.228], [3.094, 7.135, 7.23], [-0.024, 7.135, 7.23], [4.647, 4.446, 7.231], [3.088, 1.745, 7.23], [-1.577, 4.446, 7.23], [1.535, 4.442, 7.324], [-3.08, 7.107, 7.384], [3.164, 5.382, 7.796], [-0.095, 5.383, 7.796], [1.535, 2.56, 7.796], [6.15, 0.023, 7.816], [7.669, 2.654, 7.815], [4.631, 2.654, 7.818], [9.211, 0.01, 8.011], [6.15, 5.315, 8.012], [-1.528, 8.003, 8.012], [1.532, 4.442, 9.493], [6.148, 0.036, 9.648], [7.657, 2.649, 9.646], [4.64, 2.648, 9.649], [3.089, 5.342, 9.682], [-0.025, 5.341, 9.682], [1.533, 2.643, 9.682], [9.176, 0.03, 9.988], [3.118, 0.029, 9.99], [6.147, 5.277, 9.99], [6.151, 1.777, 10.468], [0.193, 7.035, 10.478], [2.873, 7.036, 10.477], [-1.382, 4.304, 10.479], [3.109, 1.985, 10.478], [-0.044, 1.986, 10.479], [4.447, 4.306, 10.477], [-3.085, 7.111, 10.688], [1.528, 4.447, 12.153], [6.144, 4.701, 12.286], [3.627, 0.323, 12.291], [8.665, 0.322, 12.293], [1.527, 7.149, 12.733], [3.867, 3.092, 12.733], [-0.813, 3.096, 12.733], [-3.085, 7.112, 13.13], [6.125, 1.793, 13.652], [1.534, 1.776, 13.802], [3.835, 5.78, 13.825], [-0.779, 5.772, 13.803], [1.529, 4.438, 14.55], [3.854, 0.458, 14.685], [6.145, 4.422, 14.675], [8.444, 0.452, 14.683], [-0.782, 3.105, 15.461], [-3.087, 7.088, 15.645], [3.841, 3.115, 15.473], [1.526, 7.116, 15.466], [1.542, 1.792, 16.361], [-0.74, 5.752, 16.355], [6.156, 1.766, 16.309], [3.824, 5.758, 16.388], [6.163, 4.415, 17.235], [8.459, 0.431, 17.235], [1.55, 4.441, 17.215], [3.861, 0.435, 17.242], [-0.754, 3.091, 18.028], [-3.072, 7.082, 18.105], [3.862, 3.098, 18.042], [1.561, 7.088, 18.044], [3.879, 5.74, 19.032], [6.164, 1.736, 18.921], [-0.733, 5.763, 18.944], [1.574, 1.755, 18.944], [6.176, 4.418, 19.776], [8.48, 0.422, 19.771], [1.562, 4.424, 19.759], [3.869, 0.421, 19.839], [1.548, 7.094, 20.602], [3.89, 3.045, 20.59], [-3.013, 7.096, 20.619], [-0.743, 3.075, 20.538]]}}], "notes_on_the_results": {"notes": ["the search could add or remove atoms at the chemical potentials given, as if from a reservoir, and the interface energy includes what that gained; had the two crystals been their only source, with pure elements left over, the same cells would give 2.36 J/m², or less if those elements reacted in turn"]}, "run_times": ["structure search with the learned potential PET-MAD (209 atoms): 710 s on 16 vCPUs (Intel Xeon).", "r²SCAN relaxation in our DFT code (209 atoms): 465 s on 16 vCPUs (AMD EPYC).", "r²SCAN single point in our DFT code (209 atoms): 1,778 s on 16 vCPUs (Intel Xeon)."]}